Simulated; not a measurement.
{"title": "The residual resistivity of ZrAl (CrB type) with Zr on sites of Al, 6.2 for each 100 of all its sites, which is 12% of its Al sites", "composition, at.%": {"Zr": 56.2, "Al": 43.8}, "the perfect crystal": "ZrAl (CrB type), Cmcm (63)", "series": ["The residual resistivity of ZrAl (CrB type) with Zr on sites of Al", "The residual resistivity of ZrAl (CrB type) with defects, about 6 for each 100 of all the crystal's sites", "The residual resistivity of aluminides with the other element on sites of Al, about 6 for each 100 of all the crystal's sites"], "method": "The Kubo–Greenwood formula, summed by our own script on the levels and velocities of plane-wave PAW DFT in VASP 6.6.1, in r²SCAN, PBEsol and LDA, all on structures that PBEsol relaxed at 400 eV on 2×2×2 k-points. Each method has one self-consistent run on each cell, on 8 other inequivalent k-points, at 400 eV, with a Gaussian smearing of 0.1 eV and the PBE PAW datasets Al and Zr_sv. The runs have no spin, and no moments were tried. A periodic cell conducts perfectly by itself, so each one's conductivity, as a mean over directions, was summed with an added scattering rate η of 0.1 to 0.5 eV (a Lorentzian's half width), and fitted to 1/(ρ + aη) + cη. The result is the cells' mean ρ, and the extrapolation is our own. The atoms are at rest, so it leaves out phonons, as well as grain boundaries, surfaces, spin–orbit coupling and localisation beyond the cell.", "structures found by": "Three supercells of different shapes each had 96 Zr and 96 Al sites. In each, 12 random Al atoms were replaced by Zr. Each cell was shaken and relaxed on the learned potential PET-MAD, and PBEsol then relaxed its atoms and its cell. The disorder is frozen in, and wasn't annealed. We didn't calculate whether the crystal would hold so much, or would hold it in this form, so a real film may instead have other defects, clusters or a second phase.", "our tests": "We compared about 680 of our results with about 3 defects for each 100 sites, in PBEsol, with the dilute limit by another method and program, which they needn't match exactly. In hosts with ample carriers, about 530 defects with no spin gave a median of 0.99 times that limit, with four fifths between 0.78 and 1.22 times, and all between 0.3 and 2.5. Another 70 weak scatterers, whose limit is under 5 µΩ·cm, gave 0.8 to 2.3 times, and 34 that were run with spin 0.2 to 1.9. In semimetals and other hosts with few carriers, 46 gave 0.1 to 3.3 times. That leaves out the cases that we call unresolved and ten whose guests lay in another place, and no larger amount was compared. The functionals share these errors, so their spread is no bound on them.", "lab check": "This method narrowly passed its lab check on crystals. r²SCAN (or PBEsol, for three with moments) was off by a factor of 1.32 on average, where our limit for passing is 1.35, against the measured residual resistivities of 21 crystals with 2 to 26% of vacancies or solutes. It gave 0.6 to 1.3 times the measured value, but 3.5 times for one nitride whose perfect crystal is unstable. It put in the right order all ten pairs that differ only in amount, and whose measured values differ by over 20%. None had interstitials or exchanged atoms, and none was of NiAl, TiN, Ru, Mo, Rh or Ir.", "results": {"r²SCAN": {"the residual resistivity, in µΩ·cm": 135, "the same from each cell alone, µΩ·cm": [147, 126, 133], "the same from η of 0.2 to 0.6 eV, µΩ·cm": 136, "the same for the perfect crystal, which should give zero, µΩ·cm": 2.2, "states at the Fermi level, per eV and atom": 0.65, "the perfect crystal's states there": 0.55}, "PBEsol": {"the residual resistivity, in µΩ·cm": 132, "the same from each cell alone, µΩ·cm": [141, 123, 132], "the same from η of 0.2 to 0.6 eV, µΩ·cm": 132, "the same for the perfect crystal, which should give zero, µΩ·cm": 3.1, "states at the Fermi level, per eV and atom": 0.74, "the perfect crystal's states there": 0.63}, "LDA": {"the residual resistivity, in µΩ·cm": 131, "the same from each cell alone, µΩ·cm": [140, 122, 131], "the same from η of 0.2 to 0.6 eV, µΩ·cm": 131, "the same for the perfect crystal, which should give zero, µΩ·cm": 3.2, "states at the Fermi level, per eV and atom": 0.76, "the perfect crystal's states there": 0.67}}, "the methods' range, as % of their mean": 3, "the resistivity over the number of defects for each 100 of all the sites, µΩ·cm": {"r²SCAN": 22, "PBEsol": 21, "LDA": 21}, "each element's rough share of the states at the Fermi level within the atoms' spheres, in r²SCAN, %": {"Zr": 95, "Al": 5}, "the relaxed cells, in PBEsol": {"density, g/cm³": 5.34, "the perfect crystal's density, g/cm³": 5.11, "swelling over the perfect crystal with as many sites, % by volume (unsure by 0.5 points or more)": 2.2, "the largest principal strain of any cell against the perfect crystal, at equal volumes, % (unsure by up to 2 points)": 2.1, "rms move of the atoms from their sites, Å": 0.13, "shortest and typical distance from an atom of the first element to the nearest of the second, Å": {"Al–Al": [2.58, 2.64], "Al–Zr": [2.76, 2.86], "Zr–Zr": [2.8, 3.01]}}, "the first cell": {"vectors, Å": [[-6.559, 10.912, 8.743], [6.552, 10.915, -8.753], [-13.133, 0.008, -8.765]], "atoms, Å": [["Al", -8.13, 0.84, -5.52], ["Al", -14.76, 10.22, 1.03], ["Al", -6.57, 6.25, -9.95], ["Al", -13.01, 15.6, -3.35], ["Al", -6.72, 17.18, -9.81], ["Al", -11.58, 11.69, -1.17], ["Al", -11.48, 10.18, -3.33], ["Al", -11.49, 10.17, 1.02], ["Al", -9.92, 17.11, -5.5], ["Al", -9.69, 15.57, -7.7], ["Al", -9.83, 17.16, -1.12], ["Al", -9.95, 15.64, -3.29], ["Al", -9.74, 4.73, -7.78], ["Al", -9.67, 6.25, -1.03], ["Al", -9.84, 4.74, -3.24], ["Al", -8.17, 10.16, -7.77], ["Al", -8.17, 11.68, -1.13], ["Al", -8.23, 10.18, -3.28], ["Al", -8.33, 11.71, 3.34], ["Al", -1.61, 0.73, -1.02], ["Al", -8.15, 10.15, 5.52], ["Al", -6.44, 17.19, -5.47], ["Al", -6.63, 15.7, -7.62], ["Al", -6.6, 17.12, -1.08], ["Al", -6.44, 15.62, -3.24], ["Al", 0.01, 6.19, -5.52], ["Al", -6.6, 15.58, 1.05], ["Al", -6.62, 6.25, -5.51], ["Al", -6.67, 4.74, -7.77], ["Al", -6.63, 6.22, -1.06], ["Al", -6.49, 4.72, -3.26], ["Al", 0.09, 17.11, -5.42], ["Al", -6.57, 4.69, 1.15], ["Al", -4.82, 10.17, -12.11], ["Al", -5.07, 11.64, -5.48], ["Al", -5.05, 10.15, -7.65], ["Al", -4.91, 11.66, -1.08], ["Al", -4.88, 10.13, -3.28], ["Al", -4.95, 11.66, 3.29], ["Al", -5.08, 10.15, 1.13], ["Al", -18.1, 11.79, -1.14], ["Al", -3.39, 17.17, -5.39], ["Al", -3.26, 15.65, -7.56], ["Al", -3.24, 17.17, -1.07], ["Al", -3.35, 15.64, -3.27], ["Al", -3.36, 17.14, 3.27], ["Al", -3.25, 15.61, 1.11], ["Al", 1.59, 11.66, -9.74], ["Al", -5.07, 21.1, -3.19], ["Al", -3.36, 6.22, -5.54], ["Al", -3.27, 4.74, -7.73], ["Al", -3.27, 6.19, -1.03], ["Al", -3.37, 6.2, 3.29], ["Al", -3.28, 4.68, 1.14], ["Al", -1.68, 11.73, -9.76], ["Al", -1.63, 11.68, -5.46], ["Al", -1.63, 10.19, -7.62], ["Al", -14.74, 11.68, -5.51], ["Al", -1.55, 10.12, 1.14], ["Al", -14.69, 11.7, -1.2], ["Al", -14.74, 10.15, -3.37], ["Al", -0.08, 17.07, -1.07], ["Al", -0.03, 15.58, -3.27], ["Al", -13.02, 17.12, -5.49], ["Al", -13.18, 15.57, -7.65], ["Al", -0.1, 6.2, -1.12], ["Al", -0.06, 4.66, -3.32], ["Al", -13.05, 6.27, -5.54], ["Al", -13.17, 4.71, -7.69], ["Al", 1.69, 11.67, -5.47], ["Al", 1.62, 10.14, -7.61], ["Al", -11.58, 11.69, -9.91], ["Al", 1.59, 10.14, -3.3], ["Al", -11.43, 11.7, -5.53], ["Al", -11.47, 10.16, -7.72], ["Al", -9.7, 17.07, -9.87], ["Al", -9.76, 15.56, -12.04], ["Al", -4.87, 11.65, -14.3], ["Al", -9.81, 6.26, -9.97], ["Al", -9.93, 4.69, -12.1], ["Al", -8.29, 11.67, -14.25], ["Al", 4.93, 10.13, -7.62], ["Al", -8.11, 11.64, -9.93], ["Al", -8.26, 10.11, -12.1], ["Zr", -8.19, 3.72, -5.49], ["Zr", -8.26, 18.24, -7.6], ["Zr", -6.51, 9.17, -9.99], ["Zr", -13.11, 12.69, -3.39], ["Zr", -13.13, 9.18, -1.16], ["Zr", -6.56, 12.56, -12.19], ["Zr", -12.88, 4.6, -3.34], ["Zr", -11.49, 14.62, -1.11], ["Zr", -11.49, 7.27, -3.06], ["Zr", -5.01, 3.81, -5.66], ["Zr", -11.42, 7.28, 1.02], ["Zr", -11.47, 11.85, 3.27], ["Zr", -9.8, 20.04, -5.56], ["Zr", -9.86, 12.66, -7.85], ["Zr", -3.33, 9.14, -9.72], ["Zr", -9.88, 12.71, -3.23], ["Zr", -9.82, 9.29, -5.53], ["Zr", -9.81, 1.79, -7.75], ["Zr", -9.98, 6.39, -5.48], ["Zr", -9.91, 9.17, -1.17], ["Zr", -3.27, 12.8, -12.15], ["Zr", -8.19, 14.79, -5.35], ["Zr", -8.18, 7.27, -7.78], ["Zr", -8.23, 11.87, -5.52], ["Zr", -8.23, 14.63, -1.16], ["Zr", -8.17, 7.23, -3.28], ["Zr", -1.7, 3.68, -5.55], ["Zr", -8.19, 7.15, 1.27], ["Zr", -8.39, 10.03, 1.14], ["Zr", -1.63, 3.64, -1.03], ["Zr", -1.59, 18.16, -3.29], ["Zr", -6.54, 20.07, -5.54], ["Zr", -6.58, 12.77, -7.7], ["Zr", -0.03, 9.14, -9.73], ["Zr", -6.53, 12.69, -3.24], ["Zr", -0.01, 9.13, -5.49], ["Zr", -6.63, 12.66, 1.1], ["Zr", -6.65, 9.11, -5.44], ["Zr", -13.15, 12.75, 0.97], ["Zr", -6.56, 9.15, -1.15], ["Zr", -6.57, 1.87, -3.15], ["Zr", -6.63, 9.13, 3.31], ["Zr", 0.0, 12.7, -7.59], ["Zr", -4.88, 14.8, -9.67], ["Zr", -11.42, 18.22, -3.29], ["Zr", -4.81, 11.86, -9.88], ["Zr", -4.99, 14.54, -5.48], ["Zr", -4.98, 7.22, -7.72], ["Zr", -4.87, 14.55, -1.04], ["Zr", -4.9, 7.26, -3.25], ["Zr", -4.96, 14.58, 3.22], ["Zr", -4.97, 7.25, 1.07], ["Zr", -11.52, 3.77, -9.88], ["Zr", 1.65, 17.95, -3.18], ["Zr", -4.92, 9.97, 5.52], ["Zr", -9.96, 9.17, 3.46], ["Zr", -3.3, 12.71, -7.51], ["Zr", -3.3, 20.11, -1.08], ["Zr", -3.38, 12.72, -3.41], ["Zr", 3.25, 9.12, -5.47], ["Zr", -3.32, 12.63, 1.16], ["Zr", -4.96, 3.68, -0.95], ["Zr", -4.99, 18.23, -3.17], ["Zr", -3.33, 9.18, -5.56], ["Zr", -9.85, 12.73, 0.9], ["Zr", -3.37, 9.11, -0.88], ["Zr", -3.29, 1.61, -3.08], ["Zr", -3.37, 4.49, -3.28], ["Zr", -3.28, 9.15, 3.2], ["Zr", 3.28, 12.67, -7.64], ["Zr", -1.69, 14.6, -9.78], ["Zr", -8.2, 18.01, -3.35], ["Zr", -1.68, 10.08, -12.02], ["Zr", -1.66, 14.64, -5.44], ["Zr", -1.66, 7.24, -7.65], ["Zr", -1.68, 14.64, -1.12], ["Zr", -1.71, 7.06, -3.37], ["Zr", -1.71, 11.78, -1.13], ["Zr", -1.73, 9.94, -3.24], ["Zr", -14.78, 14.63, -5.43], ["Zr", -1.65, 7.2, 1.17], ["Zr", -14.77, 14.6, -1.28], ["Zr", -14.8, 7.26, -3.38], ["Zr", -0.12, 19.98, -1.07], ["Zr", 0.02, 12.7, -3.37], ["Zr", -6.56, 9.17, -14.19], ["Zr", -13.1, 12.66, -7.66], ["Zr", 0.04, 9.1, -1.04], ["Zr", -6.63, 12.71, 5.45], ["Zr", -13.02, 9.14, -5.5], ["Zr", -13.12, 1.78, -7.63], ["Zr", 1.64, 14.58, -5.42], ["Zr", -4.95, 18.14, 1.06], ["Zr", -11.49, 14.62, -9.85], ["Zr", 1.53, 7.23, -3.28], ["Zr", -11.39, 14.54, -5.59], ["Zr", -11.51, 7.23, -7.85], ["Zr", -16.23, 9.12, -1.15], ["Zr", -9.84, 12.65, -12.02], ["Zr", -11.4, 3.67, -5.7], ["Zr", -11.46, 17.95, -7.75], ["Zr", -11.46, 20.88, -7.79], ["Zr", -9.86, 9.2, -9.93], ["Zr", -16.41, 12.67, -3.34], ["Zr", -14.73, 3.7, -5.49], ["Zr", -1.58, 18.15, 1.18], ["Zr", -8.09, 14.51, -9.92], ["Zr", -8.18, 7.2, -12.15]]}, "run_times": ["relaxations with the learned potential PET-MAD, and not DFT, 4 runs (192 atoms): 19 to 38 s each on 4 vCPUs (AMD EPYC, Intel Xeon).", "PBEsol relaxation, in VASP, 4 runs (192 atoms): 2,532 to 6,374 s each on 32 vCPUs (AMD EPYC, Intel Xeon).", "r²SCAN single point with optical matrix elements, in VASP, 6 runs (192 atoms): 3,448 to 5,322 s each on 32 vCPUs (AMD EPYC, Intel Xeon).", "PBEsol single point with optical matrix elements, in VASP, 6 runs (192 atoms): 1,561 to 3,414 s each on 32 vCPUs (AMD EPYC).", "LDA single point with optical matrix elements, in VASP, 6 runs (192 atoms): 1,874 to 3,647 s each on 32 vCPUs (AMD EPYC, Intel Xeon)."]}